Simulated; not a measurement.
{"formula": "YCu3S3", "space_group": "P-31m", "property": "refractive index and optical absorption", "method": {"name": "r²SCAN by independent particles, moved to HSE06's gap, without excitons, local fields, phonons or spin–orbit coupling", "program": "dft", "known_error": "In our tests on 54 crystals with direct gaps over 1.2 eV, it missed the refractive index measured below the gap by 3% on average, while Abbe numbers were about a quarter too high, and absorption near the edge was often only half the measured."}, "notes": ["The onsets share the error of HSE06's gap. In our tests on 80 compounds of Cu or Ag, HSE06 missed the measured gap by 0.35 eV on average, and was usually too narrow.", "The remaining notes are on the crystal's structure and ground state.", "r²SCAN puts Cu's and Ag's filled d levels too high, so such a compound's gap is typically 0.6 to 1.1 eV too narrow, and can close."], "values": {"refractive_index_at_long_wavelengths": 2.82, "electronic_permittivity": 7.95, "refractive_index_at_589_nm": 3.14, "refractive_index_at_589_nm_by_polarisation": {"across c": 3.07, "along c": 3.29}, "birefringence_at_long_wavelengths": 0.129, "birefringence_at_589_nm": 0.218, "abbe_number": null, "onset_of_direct_absorption_at_1_per_μm_eV": 2.71, "onset_above_band_gap_eV": 0.46, "onset_of_direct_absorption_at_10_per_μm_eV": 2.89, "direct_absorption_at_589_nm_per_μm": 0, "efficiency_of_an_ideal_solar_cell_0.5_μm_thick_by_direct_absorption_percent": 7.8}, "structure": {"cell": {"a": 6.649, "c": 6.37}, "sites": [["Y", "2c", "1/3", "2/3", 0], ["Cu", "6k", 0.3399, 0, 0.3704], ["S", "6k", 0.3308, 0, 0.7475]], "relaxed_in": "r²SCAN", "starting_structure": "a guess, made by putting other elements into another crystal's structure, and relaxing or resizing it with learned potentials"}, "ground_state": {"method": "r²SCAN", "program": "dft", "energy_above_hull_meV_per_atom": 0, "magnetic_order": "none"}, "notes_on_the_results": {"notes": ["Every transition is moved up by 0.77 eV, which makes the least direct gap 2.51 eV, as in HSE06. The band gap in HSE06 is 2.25 eV, and without phonons nothing is absorbed between the two.", "The transition across r²SCAN's least direct gap, at Γ, is weak: its Kane energy 2|p|²/m is 0.77 eV, as a mean over polarisations (1.2 across c and 0.00 along c). That is summed over the 2 transitions within about 0.03 eV of the lowest. The first transition at that point whose mean Kane energy is 1 eV or more lies 0.21 eV higher.", "Some polarisation reaches 1 per μm at 2.70 eV, and at 2.82 eV all of them do, a spread of 0.12 eV. By axis, it is first reached at 2.82 eV across c and 2.70 eV along c.", "Up to 10 eV, the mean ε₂, smoothed, has peaks of 13 at 3.4 eV, 9.0 at 4.7 eV, 6.8 at 7.3 eV and 7.6 at 8.8 eV.", "The mean index rises by 0.4001 from 656 to 486 nm, for an Abbe number of 5.4, which doesn't count, since the crystal absorbs at or near those wavelengths.", "Sunlight (AM1.5G) offers 9.8 mA/cm² above the band gap of 2.25 eV, of which a film 500 nm thick on a mirror, with no reflection at its front, absorbs 4.4 by direct transitions. With only the radiative loss of a perfect absorber with that gap, a film's efficiency would be 7.8%."]}, "run_times": {"this_property": ["HSE06 single point with band energies (14 atoms, 4×4×4 k-mesh, bands at 2 k-points): 43 s on 16 vCPUs (AMD EPYC).", "r²SCAN single point with independent-particle optics, 2 runs (14 atoms, 81 k-points): 18 s (1 k-point for the optics, 32 empty bands) and 8.0 min (60 empty bands) on 4 vCPUs (AMD EPYC).", "Together these used 44 vCPU-minutes."]}}